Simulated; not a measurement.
{"formula": "BiZnF5", "space_group": "C2/c", "property": "refractive index and optical absorption", "method": {"name": "r²SCAN with spin–orbit coupling, by independent particles, with the shift that would give HSE06's gap without the coupling, and without excitons, local fields or phonons", "program": "dft", "known_error": "In our tests it missed 15 measured gaps of compounds of Tl, Pb or Bi by 0.4 eV on average, mostly too low, and eight refractive indices were 4% too high."}, "notes": ["Each transition is smeared by 0.1 eV, which limits how well an onset is placed.", "The remaining notes are on the crystal's structure and ground state.", "Without spin–orbit coupling, the gap in r²SCAN of a compound of Pb, Bi or Po can be far wider than the real one, as it is in PbTe and Bi₂Te₃.", "With spin–orbit coupling a gap in r²SCAN is usually too narrow, so it needn't be nearer the real one than the gap without."], "structure": {"cell": {"a": 9.204, "b": 6.627, "c": 8.488, "beta": 118.14}, "sites": [["Bi", "4a", 0, 0, 0], ["Zn", "4e", 0, 0.4853, 0.25], ["F", "4e", 0, 0.1443, 0.25], ["F", "8f", 0.0384, 0.3179, 0.9395], ["F", "8f", 0.2302, 0.4362, 0.3366]], "relaxed_in": "r²SCAN", "starting_structure": "a calculated one from the Materials Project"}, "values": {"refractive_index_at_long_wavelengths": 1.64, "electronic_permittivity": 2.69, "refractive_index_at_589_nm": 1.67, "refractive_index_at_589_nm_by_polarisation": {"at 4° from c": 1.65, "nearly perpendicular to the bc plane": 1.68, "along b": 1.68}, "birefringence_at_long_wavelengths": 0.028, "birefringence_at_589_nm": 0.026, "abbe_number": 29, "onset_of_direct_absorption_at_1_per_μm_eV": 4.79, "onset_above_band_gap_eV": 0.03, "onset_of_direct_absorption_at_10_per_μm_eV": 4.95, "direct_absorption_at_589_nm_per_μm": 0, "efficiency_of_an_ideal_solar_cell_0.5_μm_thick_by_direct_absorption_percent": 0.0}, "ground_state": {"method": "r²SCAN", "program": "dft", "energy_above_hull_meV_per_atom": 137, "magnetic_order": "none"}, "notes_on_the_results": {"notes": ["Every transition is moved up by 1.00 eV, which without the coupling would make the least direct gap 5.47 eV, as in HSE06. The coupling narrows r²SCAN's least direct gap by 0.68 eV, to 3.80 eV, which the shift makes 4.79 eV. It narrows r²SCAN's band gap by 0.64 eV, and the same change turns the 5.40 eV in HSE06 into 4.76 eV.", "The polarisations' onsets lie close together: their spread, from where one reaches 1 per μm to where all do, is 0.04 eV.", "Up to 12 eV, the mean ε₂, smoothed by 0.1 eV, has peaks of 1.6 at 5.1 eV, 2.0 at 5.7 eV, 4.0 at 7.4 eV and 2.5 at 8.7 eV.", "Without the coupling, by the same functional and shift, absorption would reach 1 per μm at 5.51 eV, which is 0.11 eV above its band gap of 5.40 eV; the spread between polarisations would be 0.35 eV; the index at 589 nm would be 1.64; the Abbe number would be 37.3; a film's efficiency would be 0.0%.", "The remaining notes are on the crystal's structure and ground state.", "Another structure of this formula, one from the Materials Project in space group C2/c too but with its atoms arranged differently, lies 76 meV per atom below the crystal."]}, "run_times": {"this_property": ["r²SCAN single point (14 atoms, 48 k-points): 14 s on 4 vCPUs (Intel Xeon).", "HSE06 single point with band energies (14 atoms, 30 k-points, bands at 5 k-points): 22 s on 16 vCPUs (Intel Xeon).", "r²SCAN+SOC single point with band energies (14 atoms, 48 k-points, with a search for the band edges over many further k-points): 23 s on 16 vCPUs (Intel Xeon).", "r²SCAN+SOC single point with independent-particle optics (14 atoms, 60 k-points, 1,620-point k-mesh for the optics, 218 bands): 10 min on 16 vCPUs (Intel Xeon).", "r²SCAN single point with independent-particle optics (14 atoms, 60 k-points, 1,620-point k-mesh for the optics, 109 bands): 62 s on 16 vCPUs (Intel Xeon).", "r²SCAN single point with independent-particle optics (14 atoms, 75 k-points, 109 bands, k·p interpolation between the k-points): 86 s on 4 vCPUs (Intel Xeon).", "Together these used 3.3 vCPU-hours."]}}